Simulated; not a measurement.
{"series": "CH2C(O)CHCC* → CCCHCO* + CH2*, on the clean faces of conductors", "what_changes": "the face", "about": "These values are gathered from the members' own records, and the series may have further members that aren't given here. A pair of members is compared in the methods that have both. The methods disagree on it if two put it in opposite orders, each by more than any stated margin, and it's otherwise too close to tell if one is within that margin. Signs are counted likewise. A percentage is null where the mean size is within the margin. Agreement between methods doesn't show that they're right.", "quantities": [{"quantity": "the reaction's energy, in eV", "methods_and_checks": ["Plane-wave PAW DFT. rev-vdW-DF2 made the structures and vibrations, from starts that learned potentials proposed, and r²SCAN+rVV10, optB88-vdW and RPBE are single points on those structures. optB88-vdW is close kin to rev-vdW-DF2, so their agreement shows little, and RPBE has no dispersion, so it binds large fragments too weakly. A star marks what is adsorbed. Each fragment is alone in its cell on a clean face, where a film that grows is crowded and rough. Energies are electronic, with no zero-point energy unless they say so. Against 9 binding energies of H, O and small molecules on Ru, Rh and Ir, derived from measurements, the mean absolute error was 0.33 eV (29% of the mean size) in rev-vdW-DF2, 0.49 (43%) in r²SCAN+rVV10, 0.33 (29%) in optB88-vdW and 0.29 (25%) in RPBE. In rev-vdW-DF2, all of them were too strong. RPBE's error is mostly that of NH₃ and two alkanes, which it binds too weakly or not at all. In rev-vdW-DF2, 7 differences between them of over 0.2 eV (0.61 on average) were 25% off, and 100% had the right sign. So rev-vdW-DF2 missed our pass mark (0.2 eV and 25%, with differences under 50% off and 85% right in sign). Trends between faces are barely tested. No measured case had a halogen, a precursor or a large ligand, or was on Mo or a compound."], "members": [{"member": "Co(0001)", "note": "CCCHCO* changes the cell's moment by -2.9 μB in rev-vdW-DF2, but by -0.8 in r²SCAN+rVV10, so their magnetic states may differ.", "rev-vdW-DF2": 0.35, "r²SCAN+rVV10": 0.61, "optB88-vdW": 0.42, "RPBE": 0.44}, {"member": "CoSi₂(111)", "rev-vdW-DF2": 0.81, "r²SCAN+rVV10": 0.85, "optB88-vdW": 0.85, "RPBE": 0.64}, {"member": "Ru(10-11)", "rev-vdW-DF2": 0.11, "r²SCAN+rVV10": 0.08, "optB88-vdW": 0.2, "RPBE": 0.09}], "agreement": {"margin": 0.05, "all methods but RPBE": {"on_each_member's_sign": {"agree": 3, "disagree": 0}, "on_each_pair's_order": {"agree": 3, "disagree": 0}}, "all methods": {"on_each_member's_sign": {"agree": 3, "disagree": 0}, "on_each_pair's_order": {"agree": 3, "disagree": 0}}, "r²SCAN+rVV10 against rev-vdW-DF2": {"on_each_member's_sign": {"agree": 3, "disagree": 0}, "on_each_pair's_order": {"agree": 3, "disagree": 0}, "mean_difference": 0.09, "mean_absolute_difference_as_percent_of_the_mean_size": 26.0, "mean_absolute_difference_in_changes_between_members_as_percent_of_their_mean_size": 41.4}, "optB88-vdW against rev-vdW-DF2": {"on_each_member's_sign": {"agree": 3, "disagree": 0}, "on_each_pair's_order": {"agree": 3, "disagree": 0}, "mean_difference": 0.0667, "mean_absolute_difference_as_percent_of_the_mean_size": 15.7, "mean_absolute_difference_in_changes_between_members_as_percent_of_their_mean_size": 7.1}, "RPBE against rev-vdW-DF2": {"on_each_member's_sign": {"agree": 3, "disagree": 0}, "on_each_pair's_order": {"agree": 3, "disagree": 0}, "mean_difference": -0.0333, "mean_absolute_difference_as_percent_of_the_mean_size": 22.0, "mean_absolute_difference_in_changes_between_members_as_percent_of_their_mean_size": 37.1}}}, {"quantity": "the barrier, as the rise from the reactants to the highest of them, the top and the products, in eV", "methods_and_checks": ["Plane-wave PAW DFT. rev-vdW-DF2 made the structures and vibrations, from starts that learned potentials proposed, and r²SCAN+rVV10, optB88-vdW and RPBE are single points on those structures. optB88-vdW is close kin to rev-vdW-DF2, so their agreement shows little, and RPBE has no dispersion, so it binds large fragments too weakly. A star marks what is adsorbed. Each fragment is alone in its cell on a clean face, where a film that grows is crowded and rough. Energies are electronic, with no zero-point energy unless they say so. Against 15 barriers of small molecules on Ru, Rh, Ir and NiAl, derived from measurements (three are those of functionals that match molecular beams, one of them RPBE), the mean absolute error was 0.41 eV (46% of the mean size) in rev-vdW-DF2, 0.50 (55%) in r²SCAN+rVV10, 0.35 (39%) in optB88-vdW and 0.16 (18%) in RPBE. On average rev-vdW-DF2 put the 7 from the gas 0.56 eV (77%) too low, the 5 splittings on the surface 0.29 eV (31%) too low and the 3 recombinations 0.28 eV (22%) too high. In rev-vdW-DF2, 29 differences between them of over 0.2 eV (0.87 on average) were 58% off, and 86% had the right sign. So rev-vdW-DF2 missed our pass mark (0.2 eV and 25%, with differences under 50% off and 85% right in sign). RPBE met it. Trends between faces are barely tested. No measured case had a halogen, a precursor or a large ligand, or was on Mo or a silicide."], "members": [{"member": "Co(0001)", "note": "CCCHCO* changes the cell's moment by -2.9 μB in rev-vdW-DF2, but by -0.8 in r²SCAN+rVV10, so their magnetic states may differ.", "rev-vdW-DF2": 0.65, "r²SCAN+rVV10": 0.66, "optB88-vdW": 0.73, "RPBE": 0.76}, {"member": "CoSi₂(111)", "rev-vdW-DF2": 1.28, "r²SCAN+rVV10": 1.34, "optB88-vdW": 1.38, "RPBE": 1.27}, {"member": "Ru(10-11)", "rev-vdW-DF2": 0.98, "r²SCAN+rVV10": 1.06, "optB88-vdW": 1.07, "RPBE": 1.04}], "agreement": {"margin": 0.05, "all methods but RPBE": {"on_each_member's_sign": {"agree": 3, "disagree": 0}, "on_each_pair's_order": {"agree": 3, "disagree": 0}}, "all methods": {"on_each_member's_sign": {"agree": 3, "disagree": 0}, "on_each_pair's_order": {"agree": 3, "disagree": 0}}, "r²SCAN+rVV10 against rev-vdW-DF2": {"on_each_member's_sign": {"agree": 3, "disagree": 0}, "on_each_pair's_order": {"agree": 3, "disagree": 0}, "mean_difference": 0.05, "mean_absolute_difference_as_percent_of_the_mean_size": 5.2, "mean_absolute_difference_in_changes_between_members_as_percent_of_their_mean_size": 11.1}, "optB88-vdW against rev-vdW-DF2": {"on_each_member's_sign": {"agree": 3, "disagree": 0}, "on_each_pair's_order": {"agree": 3, "disagree": 0}, "mean_difference": 0.09, "mean_absolute_difference_as_percent_of_the_mean_size": 9.3, "mean_absolute_difference_in_changes_between_members_as_percent_of_their_mean_size": 3.2}, "RPBE against rev-vdW-DF2": {"on_each_member's_sign": {"agree": 3, "disagree": 0}, "on_each_pair's_order": {"agree": 3, "disagree": 0}, "mean_difference": 0.0533, "mean_absolute_difference_as_percent_of_the_mean_size": 6.2, "mean_absolute_difference_in_changes_between_members_as_percent_of_their_mean_size": 19.0}}}]}